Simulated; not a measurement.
{"formula": "BaYb6Si7O24", "space_group": "P2_1/m", "property": "band gap", "method": {"name": "HSE06, without phonons or spin–orbit coupling", "program": "dft", "known_error": "We have no test on such magnets, and in our tests on 44 magnetic insulators of 3d metals HSE06 missed the measured gap by 0.7 eV on average."}, "notes": ["The least direct gap is taken within one spin.", "Spin–orbit coupling, which is left out, splits a partly filled f shell, and may change this gap markedly.", "Coordinates of k are in the reciprocal axes of the conventional cell.", "The remaining notes are on the crystal's structure and ground state.", "r²SCAN binds trivalent Yb too weakly, by about 0.6 eV for each Yb atom beyond its usual error, and divalent YbCl₂ by 0.4, in our tests against measurement. It also puts Yb's filled 4f levels too high, which narrows the gap of a compound of divalent Yb or closes it.", "r²SCAN can choose the wrong magnetic order, or give one to a crystal that really has none."], "caution": "The crystal's structure or ground state is in some doubt; see the notes after the results.", "values": {"band_gap_eV": 4.83, "gap_type": "indirect, but nearly direct", "valence_top_at": "zone-boundary point k = (0, 0, 0.5)", "conduction_bottom_at": "Γ", "least_direct_gap_eV": 4.84, "least_direct_gap_at": "zone-boundary point k = (0, 0, 0.5)", "band_gap_with_spin_orbit_eV": null}, "structure": {"cell": {"a": 5.524, "b": 27.309, "c": 6.818, "beta": 107.06}, "sites": [["Ba", "2e", 0.2194, 0.25, 0.1024], ["Yb", "4f", 0.281, 0.0985, 0.4101], ["Yb", "4f", 0.3203, 0.5428, 0.8185], ["Yb", "4f", 0.3785, 0.6844, 0.2302], ["Si", "2e", 0.0414, 0.25, 0.5735], ["Si", "4f", 0.1775, 0.1126, 0.8871], ["Si", "4f", 0.2218, 0.5258, 0.2985], ["Si", "4f", 0.2519, 0.6675, 0.7022], ["O", "2e", 0.3349, 0.25, 0.7122], ["O", "2e", 0.8441, 0.25, 0.7092], ["O", "4f", -0.0047, 0.2023, 0.4211], ["O", "4f", 0.0057, 0.0646, 0.7964], ["O", "4f", 0.0077, 0.1596, 0.9001], ["O", "4f", 0.0839, 0.0255, 0.3244], ["O", "4f", 0.1212, 0.6154, 0.7234], ["O", "4f", 0.3484, 0.1236, 0.7316], ["O", "4f", 0.3598, 0.0958, 0.111], ["O", "4f", 0.3869, 0.6943, 0.9164], ["O", "4f", 0.3897, 0.5188, 0.1398], ["O", "4f", 0.3927, 0.5477, 0.5163], ["O", "4f", 0.4445, 0.6643, 0.5605]], "relaxed_in": "r²SCAN", "starting_structure": "a measured one from the Crystallography Open Database"}, "ground_state": {"method": "r²SCAN", "program": "dft", "energy_above_hull_meV_per_atom": 0, "band_gap_eV": 0.87, "band_gap_with_spin_orbit_eV": 0.72, "magnetic_order": "ferrimagnetic", "kind_of_order_is_decided_in_this_method": false}, "notes_on_the_results": {"notes": ["Both edges belong to the minority spin.", "HSE06 with spin–orbit coupling isn't set up here for magnets. The change that the coupling makes in r²SCAN would leave a gap of 4.68 eV, but what it does to this partly filled shell there needn't hold in HSE06.", "The remaining notes are on the crystal's structure and ground state.", "The magnetic order is undecided, since the lowest states are too close to rank with confidence.", "The ground state's band edges weren't searched for again with spin–orbit coupling, so its gap with that may be too wide."]}, "run_times": {"this_property": ["HSE06 single point with band energies, with its SCF unconverged (76 atoms, 9 k-points, bands at 3 k-points, spin-polarised): 14 min on 32 vCPUs (Intel Xeon).", "HSE06 single point with band energies (76 atoms, 9 k-points, bands at 3 k-points, spin-polarised): 6.3 h on 32 vCPUs (Intel Xeon).", "Together these used 209 vCPU-hours."]}}